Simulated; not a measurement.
{"formula": "Ba4Ge3S9Cl2", "space_group": "P6_3", "property": "the gap and the moments in HISS, a hybrid with two range separations", "method": {"name": "a middle-range hybrid, starting from the crystal as relaxed in r²SCAN+rVV10", "program": "dft", "run_in": "HISS", "in_general": "HISS has exact exchange only at middle range (Lucero et al., 2012). Spin–orbit coupling and zero-point motion are left out. Allowing for those, in our tests it usually beat HSE06 in main-group semiconductors above 1.5 eV (tetrahedral ones mostly within 0.3), copper and silver halides, and wide-gap ionic crystals, though there it stays too narrow. Narrower gaps were too wide, and transition-metal oxides' by up to 3 eV. The DFT code gives the levels and the moments, and our own scripts find the band edges among them.", "caveats": ["The authors of HISS fitted its three parameters partly to the band gaps of a small set of solids, and this crystal may have been among them."]}, "notes": ["The DFT code calculated the crystal as relaxed in r²SCAN+rVV10, with no atom moved, in HISS, which has exact exchange only at middle range, on PBE: at most 36%, where two electrons are 0.8 Å apart, and none where they meet or are far apart."], "values": {"band_gap_by_HISS_in_eV": 4.3, "excess_of_the_least_direct_gap_over_the_band_gap_by_HISS_in_eV": 0.04}, "structure": {"cell": {"a": 9.787, "c": 12.058}, "sites": [["Ba", "2b", "1/3", "2/3", 0], ["Ba", "6c", 0.076, 0.3294, 0.6836], ["Ge", "6c", 0.1154, 0.4459, 0.3524], ["S", "6c", 0.0707, 0.7535, 0.9393], ["S", "6c", 0.0863, 0.4241, 0.1738], ["S", "6c", 0.1147, 0.6635, 0.4164], ["Cl", "2a", 0, 0, 0.2196], ["Cl", "2b", "1/3", "2/3", 0.7411]], "relaxed_in": "r²SCAN+rVV10", "starting_structure": "a measured one from the Crystallography Open Database"}, "notes_on_the_results": {"notes": ["Band gap (HISS): 4.30 eV, indirect, from M to Γ. The least direct gap is 4.34 eV, at Γ. r²SCAN+rVV10's own gap is 3.05 eV, and its least direct gap is 3.10 eV."]}, "run_times": {"this_calculation": ["HISS single point with band energies (36 atoms, 2×2×2 k-mesh, bands at 2 k-points): 1.9 min on 32 vCPUs (AMD EPYC)."]}}